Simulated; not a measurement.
{"formula": "K2Zn(CN)4", "space_group": "Fd-3m", "property": "relaxed structure and ground state", "method": {"name": "rVV10", "program": "VASP 6.6.1", "in_general": "The crystal is relaxed with density functional theory in VASP, a plane-wave PAW code, using rVV10, a nonlocal van der Waals functional, with spin. DFT starts from a learned potential's guess (PET-MAD or PET-OMat) where that lies near the starting structure, and from the starting structure too where the guess goes far. A few collinear magnetic orders are tried wherever a moment survives, and the relaxation keeps the starting symmetry unless such an order lowers it. All this is at 0 K, for perfectly ordered crystals, without zero-point energy, spin–orbit coupling or a Hubbard U. VASP gives the energies, forces and stresses, and our own optimiser moves the atoms and the cell, with the stress corrected for the finite cutoff."}, "structure": {"origin_choice": 2, "cell": {"a": 12.439}, "sites": [["K", "16c", 0, 0, 0], ["Zn", "8b", 0.375, 0.375, 0.375], ["C", "32e", 0.2816, 0.2816, 0.2816], ["N", "32e", 0.2273, 0.2273, 0.2273]], "relaxed_in": "rVV10", "starting_structure": "a calculated one from the Materials Project", "before_relaxation": {"space_group": "Fd-3m", "origin_choice": 2, "cell": {"a": 12.698}, "sites": [["K", "16c", 0, 0, 0], ["Zn", "8b", 0.375, 0.375, 0.375], ["C", "32e", 0.2835, 0.2835, 0.2835], ["N", "32e", 0.2301, 0.2301, 0.2301]]}}, "values": {"volume_Å3_per_atom": 21.87, "density_g_per_cm3": 1.71, "formation_energy_eV_per_atom": -0.195, "band_gap_eV": 5.94, "least_direct_gap_eV": 6.01, "magnetic_order": "none"}, "notes_on_the_results": {"notes": ["Relaxed K₂Zn(CN)₄: space group Fd-3m, 22 atoms in the primitive cell, 21.87 Å³ per atom, 1.71 g/cm³", "Neighbours: K has 6 N at 2.86 Å [KN₆ octahedron, angles 78 to 102°]. Zn has 4 C at 2.01 Å [ZnC₄ tetrahedron]. C has 1 N at 1.17 Å and 1 Zn at 2.01 Å (N–C–Zn 180°). N has 1 C at 1.17 Å and 3 K at 2.86 Å.", "Formation energy: −0.195 eV per atom, from bcc K (space group Im-3m), hcp Zn (space group P6_3/mmc), graphite (space group P6_3/mmc) and N₂ molecules.", "Magnetism: no moments survive from a start with parallel spins.", "Band gap (rVV10): 5.94 eV, indirect, from X to Γ. The least direct gap is 6.01 eV, at X."]}, "run_times": {"this_calculation": ["The learned potential PET-MAD, first guess at the structure, which DFT may not use (22 atoms): 9 s on 4 vCPUs (AMD EPYC).", "VASP, rVV10 single point, 2 runs (22 atoms): 95 s (4×4×4 k-mesh) and 2.2 min (2×2×2 k-mesh, spin-polarised, light settings) on 32 vCPUs (AMD EPYC).", "The learned potential PET-OMat, finite-difference Hessian to precondition DFT's relaxation (22 atoms): 12 s on 4 vCPUs (AMD EPYC).", "VASP, rVV10 relaxation (22 atoms, 2×2×2 k-mesh, 3 steps): 2.9 min on 32 vCPUs (AMD EPYC).", "VASP, rVV10 single point with band energies (22 atoms, 3×3×3 k-mesh, bands at 51 k-points): 3.5 min on 32 vCPUs (AMD EPYC).", "Together these used 5.5 vCPU-hours."]}}